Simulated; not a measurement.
{"formula": "C11H12O5N2", "space_group": "P1", "property": "electric field gradients and quadrupole couplings", "method": {"name": "r²SCAN+rVV10", "program": "dft", "known_error": "In our tests on 74 crystals, 83 quadrupole couplings of various elements lay typically 10% from the measured ones, and within 25% four times in five, though small ones can be far off."}, "notes": ["The gradients are for atoms at rest. Vzz is the tensor's principal value of largest size. A coupling is the size of eQVzz/h, for the isotope's tabulated quadrupole moment Q (Stone, IAEA, INDC(NDS)-0833, 2021). A site's number counts its element's sites in the structure's order.", "Our tests had no ²H, and no ¹⁴N in a molecule. Where water or a CH₃, NH₃ or NH₄ group turns, a measured coupling is an average, and can be far smaller.", "The remaining notes are on the crystal's structure and ground state.", "In a crystal of molecules, the gap in r²SCAN+rVV10 was typically 35 to 45% narrower than by G₀W₀ in our tests."], "caution": "Some of these results are doubtful; see the notes after them.", "structure": {"cell": {"a": 4.817, "b": 6.034, "c": 9.695, "alpha": 99.78, "beta": 100.5, "gamma": 89.76}, "sites": [["C", "1a", 0, 0, 0], ["C", "1a", 0.0086, 0.8931, 0.4697], ["C", "1a", 0.0332, 0.8547, 0.2182], ["C", "1a", 0.1265, 0.0036, 0.1406], ["C", "1a", 0.1791, 0.9349, 0.6172], ["C", "1a", 0.4535, 0.5223, 0.9334], ["C", "1a", 0.5161, 0.4119, 0.5552], ["C", "1a", 0.5871, 0.4037, 0.7104], ["C", "1a", 0.6842, 0.693, 1.0082], ["C", "1a", 0.7794, 0.8483, 0.9351], ["C", "1a", 0.8165, 0.698, 0.1501], ["H", "1a", 0.067, 0.1197, 0.9404], ["H", "1a", 0.1057, 0.0893, 0.6744], ["H", "1a", 0.1358, 0.7978, 0.6714], ["H", "1a", 0.2906, 0.1275, 0.1936], ["H", "1a", 0.2527, 0.566, 0.966], ["H", "1a", 0.3704, 0.8958, 0.3878], ["H", "1a", 0.2885, 0.4064, 0.5171], ["H", "1a", 0.4051, 0.9467, 0.6181], ["H", "1a", 0.5083, 0.3545, 0.9553], ["H", "1a", 0.5987, 0.5708, 0.5364], ["H", "1a", 0.6167, 0.2753, 0.496], ["H", "1a", 0.6812, 0.8498, 0.8256], ["O", "1a", 0.3998, 0.5164, 0.7824], ["O", "1a", 0.4801, 0.4764, 0.2056], ["O", "1a", 0.748, 0.8777, 0.4478], ["O", "1a", 0.7879, 0.3126, 0.7695], ["O", "1a", 0.9162, 0.4387, 0.3013], ["N", "1a", 0.1561, 0.8751, 0.3626], ["N", "1a", 0.7329, 0.5269, 0.2258]], "relaxed_in": "r²SCAN+rVV10", "starting_structure": "a measured one from the Crystallography Open Database"}, "values": {"sites": {"C1": {"Vzz_1e21_V_per_m2": 3.54, "asymmetry": 0.03}, "C2": {"Vzz_1e21_V_per_m2": 3.78, "asymmetry": 0.58}, "C3": {"Vzz_1e21_V_per_m2": -2.58, "asymmetry": 0.24}, "C4": {"Vzz_1e21_V_per_m2": 2.85, "asymmetry": 0.27}, "C5": {"Vzz_1e21_V_per_m2": 1.06, "asymmetry": 0.34}, "C6": {"Vzz_1e21_V_per_m2": 4.37, "asymmetry": 0.38}, "C7": {"Vzz_1e21_V_per_m2": 1.19, "asymmetry": 0.42}, "C8": {"Vzz_1e21_V_per_m2": -3.93, "asymmetry": 0.89}, "C9": {"Vzz_1e21_V_per_m2": 2.67, "asymmetry": 0.41}, "C10": {"Vzz_1e21_V_per_m2": 2.56, "asymmetry": 0.22}, "C11": {"Vzz_1e21_V_per_m2": 2.72, "asymmetry": 0.69}, "H1": {"Vzz_1e21_V_per_m2": 2.86, "asymmetry": 0.05, "isotope": "2H", "quadrupole_coupling_size_MHz": 0.198, "highest_NQR_line_MHz": 0.151}, "H2": {"Vzz_1e21_V_per_m2": 2.65, "asymmetry": 0.03, "isotope": "2H", "quadrupole_coupling_size_MHz": 0.183, "highest_NQR_line_MHz": 0.139}, "H3": {"Vzz_1e21_V_per_m2": 2.76, "asymmetry": 0.04, "isotope": "2H", "quadrupole_coupling_size_MHz": 0.191, "highest_NQR_line_MHz": 0.145}, "H4": {"Vzz_1e21_V_per_m2": 2.76, "asymmetry": 0.08, "isotope": "2H", "quadrupole_coupling_size_MHz": 0.191, "highest_NQR_line_MHz": 0.147}, "H5": {"Vzz_1e21_V_per_m2": 2.72, "asymmetry": 0.06, "isotope": "2H", "quadrupole_coupling_size_MHz": 0.188, "highest_NQR_line_MHz": 0.144}, "H6": {"Vzz_1e21_V_per_m2": 3.07, "asymmetry": 0.21, "isotope": "2H", "quadrupole_coupling_size_MHz": 0.212, "highest_NQR_line_MHz": 0.17}, "H7": {"Vzz_1e21_V_per_m2": 2.8, "asymmetry": 0.03, "isotope": "2H", "quadrupole_coupling_size_MHz": 0.193, "highest_NQR_line_MHz": 0.146}, "H8": {"Vzz_1e21_V_per_m2": 2.74, "asymmetry": 0.04, "isotope": "2H", "quadrupole_coupling_size_MHz": 0.189, "highest_NQR_line_MHz": 0.144}, "H9": {"Vzz_1e21_V_per_m2": 2.67, "asymmetry": 0.1, "isotope": "2H", "quadrupole_coupling_size_MHz": 0.185, "highest_NQR_line_MHz": 0.143}, "H10": {"Vzz_1e21_V_per_m2": 2.67, "asymmetry": 0.03, "isotope": "2H", "quadrupole_coupling_size_MHz": 0.185, "highest_NQR_line_MHz": 0.14}, "H11": {"Vzz_1e21_V_per_m2": 2.79, "asymmetry": 0.03, "isotope": "2H", "quadrupole_coupling_size_MHz": 0.193, "highest_NQR_line_MHz": 0.146}, "H12": {"Vzz_1e21_V_per_m2": 2.9, "asymmetry": 0.06, "isotope": "2H", "quadrupole_coupling_size_MHz": 0.2, "highest_NQR_line_MHz": 0.153}, "O1": {"Vzz_1e21_V_per_m2": 15.8, "asymmetry": 0.4, "isotope": "17O", "quadrupole_coupling_size_MHz": 9.8, "highest_NQR_line_MHz": 2.85}, "O2": {"Vzz_1e21_V_per_m2": -22.1, "asymmetry": 0.65, "isotope": "17O", "quadrupole_coupling_size_MHz": 13.7, "highest_NQR_line_MHz": 3.84}, "O3": {"Vzz_1e21_V_per_m2": -14.2, "asymmetry": 0.42, "isotope": "17O", "quadrupole_coupling_size_MHz": 8.79, "highest_NQR_line_MHz": 2.55}, "O4": {"Vzz_1e21_V_per_m2": -14.9, "asymmetry": 0.03, "isotope": "17O", "quadrupole_coupling_size_MHz": 9.25, "highest_NQR_line_MHz": 2.77}, "O5": {"Vzz_1e21_V_per_m2": -22.5, "asymmetry": 0.61, "isotope": "17O", "quadrupole_coupling_size_MHz": 13.9, "highest_NQR_line_MHz": 3.93}, "N1": {"Vzz_1e21_V_per_m2": -7.57, "asymmetry": 0.43, "Vzz_axis": "along b", "isotope": "14N", "quadrupole_coupling_size_MHz": 3.74, "highest_NQR_line_MHz": 3.21}, "N2": {"Vzz_1e21_V_per_m2": -2.17, "asymmetry": 0.24, "Vzz_axis": "at 61° to its shortest bond (to O)", "isotope": "14N", "quadrupole_coupling_size_MHz": 1.07, "highest_NQR_line_MHz": 0.869}}}, "ground_state": {"method": "r²SCAN+rVV10", "program": "dft", "energy_above_hull_meV_per_atom": 306, "magnetic_order": "none"}, "notes_on_the_results": {"notes": ["By Löwdin's projections, N1's p orbital along the axis of Vzz holds 1.59 electrons, and the two across it 1.24 each on average; N2's p orbital along the axis of Vzz holds 1.13 electrons, and the two across it 1.06 each on average. These counts move charge from anions to cations, so they compare only between sites with like neighbours, and to about 0.03 electron. In our tests such counts followed large changes of a gradient, but not always those of about 10%.", "Where the asymmetry is near 1, Vzz's sign and axis say little.", "The remaining notes are on the crystal's structure and ground state.", "Its volume ends 5% smaller than in the measured structure from which it began. The calculation leaves out thermal and zero-point expansion."]}, "run_times": {"this_property": ["r²SCAN+rVV10 single point with electric field gradients (30 atoms, 144 k-points): 20 s on 16 vCPUs (Intel Xeon).", "r²SCAN+rVV10 single point (30 atoms, 144 k-points): 18 s on 16 vCPUs (AMD EPYC).", "Together these used 10 vCPU-minutes."]}}